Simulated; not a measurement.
{"series": "Ions by the loss of NH3 from MF3(NH3), in the gas", "what_changes": "the central atom, M", "about": "These values are gathered from the members' own records, and the series may have further members that aren't given here. A pair of members is compared in the methods that have both. The methods disagree on it if two put it in opposite orders, each by more than any stated margin, and it's otherwise too close to tell if one is within that margin. Signs are counted likewise. A percentage is null where the mean size is within the margin. Agreement between methods doesn't show that they're right.", "quantities": [{"quantity": "the threshold at 0 K of dissociative ionisation, in eV", "methods_and_checks": ["A threshold is the least energy that an electron has to bring for the parts at rest, with no barrier or resonance calculated, and a negative one means that the step gives out energy. Single points in PySCF, in a triple-zeta basis with diffuse functions (quadruple zeta for CCSD(T)), on ωB97X-D3(BJ) structures, with a shared spin–orbit shift and, unless the value is vertical, zero-point energy. A member may never have been made. Each ion has the lowest form that any start reached. Other isomers weren't searched for, and may lie lower. The check that follows covers only the members that are marked as within it. On 16 measured thresholds of dissociative ionisation (of halomethanes, three hydrides and three carbonyls), ωB97M-V is off by a mean of 0.25 eV (2.1%), which passes the limit of 3% that was set beforehand, as do its trends."], "members": [{"member": "e⁻ + TiF3(NH3) → TiF3⁺ + NH3 + 2 e⁻", "ωB97M-V": 10.49, "PBE0-D3(BJ)": 10.35, "r²SCAN-D4": 9.9, "B2GP-PLYP-D3(BJ)": 10.4, "CCSD(T)": 10.46}, {"member": "e⁻ + HfF3(NH3) → HfF3⁺ + NH3 + 2 e⁻", "ωB97M-V": 8.89, "PBE0-D3(BJ)": 8.94, "r²SCAN-D4": 8.96, "B2GP-PLYP-D3(BJ)": 8.97, "CCSD(T)": 8.92}, {"member": "e⁻ + BF3(NH3) → BF3⁺ + NH3 + 2 e⁻", "note": "ωB97M-V is 0.40 eV from CCSD(T) for this value, so the main value is unsure.", "ωB97M-V": 16.05, "PBE0-D3(BJ)": 15.94, "r²SCAN-D4": 15.67, "B2GP-PLYP-D3(BJ)": 16.27, "CCSD(T)": 16.45}, {"member": "e⁻ + SiF3(NH3) → SiF3⁺ + NH3 + 2 e⁻", "ωB97M-V": 9.46, "PBE0-D3(BJ)": 9.73, "r²SCAN-D4": 9.75, "B2GP-PLYP-D3(BJ)": 9.51, "CCSD(T)": 9.47}], "agreement": {"margin": 0.05, "all methods": {"on_each_member's_sign": {"agree": 4, "disagree": 0}, "on_each_pair's_order": {"agree": 6, "disagree": 0}}, "PBE0-D3(BJ) against ωB97M-V": {"on_each_member's_sign": {"agree": 4, "disagree": 0}, "on_each_pair's_order": {"agree": 6, "disagree": 0}, "mean_difference": 0.0175, "mean_absolute_difference_as_percent_of_the_mean_size": 1.3, "mean_absolute_difference_in_changes_between_members_as_percent_of_their_mean_size": 6.2}, "r²SCAN-D4 against ωB97M-V": {"on_each_member's_sign": {"agree": 4, "disagree": 0}, "on_each_pair's_order": {"agree": 6, "disagree": 0}, "mean_difference": -0.153, "mean_absolute_difference_as_percent_of_the_mean_size": 3.0, "mean_absolute_difference_in_changes_between_members_as_percent_of_their_mean_size": 13.7}, "B2GP-PLYP-D3(BJ) against ωB97M-V": {"on_each_member's_sign": {"agree": 4, "disagree": 0}, "on_each_pair's_order": {"agree": 6, "disagree": 0}, "mean_difference": 0.065, "mean_absolute_difference_as_percent_of_the_mean_size": 1.0, "mean_absolute_difference_in_changes_between_members_as_percent_of_their_mean_size": 4.3}, "CCSD(T) against ωB97M-V": {"on_each_member's_sign": {"agree": 4, "disagree": 0}, "on_each_pair's_order": {"agree": 6, "disagree": 0}, "mean_difference": 0.102, "mean_absolute_difference_as_percent_of_the_mean_size": 1.0, "mean_absolute_difference_in_changes_between_members_as_percent_of_their_mean_size": 5.8}}}, {"quantity": "the threshold at 0 K of dissociative attachment, with the electron on what remains, in eV", "methods_and_checks": ["A threshold is the least energy that an electron has to bring for the parts at rest, with no barrier or resonance calculated, and a negative one means that the step gives out energy. Single points in PySCF, in a triple-zeta basis with diffuse functions (quadruple zeta for CCSD(T)), on ωB97X-D3(BJ) structures, with a shared spin–orbit shift and, unless the value is vertical, zero-point energy. A member may never have been made. Each ion has the lowest form that any start reached. Other isomers weren't searched for, and may lie lower. Thresholds of attachment aren't checked against measurements."], "members": [{"member": "e⁻ + TiF3(NH3) → TiF3⁻ + NH3", "note": "In the reference determinant of CCSD(T), TiF3⁻ is a mixture of spins (⟨S²⟩ is 0.57, against 0.00 for a pure singlet), which makes CCSD(T) less sure.", "ωB97M-V": -0.04, "PBE0-D3(BJ)": 0.1, "r²SCAN-D4": 0.0, "B2GP-PLYP-D3(BJ)": 0.12, "CCSD(T)": 0.08}, {"member": "e⁻ + HfF3(NH3) → HfF3⁻ + NH3", "ωB97M-V": -0.34, "PBE0-D3(BJ)": -0.24, "r²SCAN-D4": -0.11, "B2GP-PLYP-D3(BJ)": -0.31, "CCSD(T)": -0.44}, {"member": "e⁻ + BF3(NH3) → BF3⁻ + NH3", "ωB97M-V": 1.41, "PBE0-D3(BJ)": 1.32, "r²SCAN-D4": 1.25, "B2GP-PLYP-D3(BJ)": 1.41, "CCSD(T)": 1.46}, {"member": "e⁻ + SiF3(NH3) → SiF3⁻ + NH3", "ωB97M-V": -2.08, "PBE0-D3(BJ)": -1.79, "r²SCAN-D4": -1.65, "B2GP-PLYP-D3(BJ)": -1.91, "CCSD(T)": -1.99}], "agreement": {"margin": 0.05, "all methods": {"on_each_member's_sign": {"agree": 3, "disagree": 0, "too_close_to_tell": 1}, "on_each_pair's_order": {"agree": 6, "disagree": 0}}, "PBE0-D3(BJ) against ωB97M-V": {"on_each_member's_sign": {"agree": 3, "disagree": 0, "too_close_to_tell": 1}, "on_each_pair's_order": {"agree": 6, "disagree": 0}, "mean_difference": 0.11, "mean_absolute_difference_as_percent_of_the_mean_size": 16.0, "mean_absolute_difference_in_changes_between_members_as_percent_of_their_mean_size": 11.0}, "r²SCAN-D4 against ωB97M-V": {"on_each_member's_sign": {"agree": 3, "disagree": 0, "too_close_to_tell": 1}, "on_each_pair's_order": {"agree": 6, "disagree": 0}, "mean_difference": 0.135, "mean_absolute_difference_as_percent_of_the_mean_size": 22.2, "mean_absolute_difference_in_changes_between_members_as_percent_of_their_mean_size": 18.2}, "B2GP-PLYP-D3(BJ) against ωB97M-V": {"on_each_member's_sign": {"agree": 3, "disagree": 0, "too_close_to_tell": 1}, "on_each_pair's_order": {"agree": 6, "disagree": 0}, "mean_difference": 0.09, "mean_absolute_difference_as_percent_of_the_mean_size": 9.3, "mean_absolute_difference_in_changes_between_members_as_percent_of_their_mean_size": 5.9}, "CCSD(T) against ωB97M-V": {"on_each_member's_sign": {"agree": 3, "disagree": 0, "too_close_to_tell": 1}, "on_each_pair's_order": {"agree": 6, "disagree": 0}, "mean_difference": 0.04, "mean_absolute_difference_as_percent_of_the_mean_size": 9.3, "mean_absolute_difference_in_changes_between_members_as_percent_of_their_mean_size": 6.5}}}]}